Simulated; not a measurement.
{"formula": "Rb2MoBrCl6", "space_group": "P1", "property": "magnetic ground state among collinear orders", "method": {"name": "r²SCAN+U+rVV10 (U = 2.7 eV on Mo)", "program": "dft", "known_error": "On oxides and halides with a U in our tests, it told rightly whether a magnet has a net moment or is an antiferromagnet in 158 of 184, missed measured ordered moments by 0.3 μB on average, and gave an order to 10 of 11 that really have none. Its competing phases and elements may have used any of our builds. Put on one zero, their energies agreed within 0.13 meV per atom in nine of ten, but about one magnetic run in fifty ended in another state."}, "notes": ["The moments are spins alone, and a site's is that within a sphere whose radius is about 0.4 of its atom's shortest bond. That holds only a third to three quarters of a 4d or 5d ion's spin.", "A label such as Cl5 counts that element's sites, in the structure's order."], "caution": "Some of these results are doubtful; see the notes after them.", "structure": {"cell": {"a": 6.136, "b": 6.641, "c": 8.073, "alpha": 90.15, "beta": 71.46, "gamma": 89.67}, "sites": [["Rb", "1a", 0, 0, 0], ["Rb", "1a", 0.315, 0.452, 0.2884], ["Mo", "1a", 0.5346, 0.9154, 0.5465], ["Br", "1a", 0.9003, 0.5076, 0.0869], ["Cl", "1a", 0.1879, 0.7315, 0.6423], ["Cl", "1a", 0.333, 0.2191, 0.6469], ["Cl", "1a", 0.5731, 0.8829, 0.833], ["Cl", "1a", 0.4731, 0.9542, 0.2661], ["Cl", "1a", 0.7361, 0.6099, 0.4606], ["Cl", "1a", 0.8841, 0.0914, 0.4402]], "relaxed_in": "r²SCAN+U+rVV10 (U = 2.7 eV on Mo)", "starting_structure": "a calculated one from the Alexandria database"}, "values": {"magnetic_order": "ferromagnetic", "kind_of_order_is_decided_in_this_method": false, "net_moment_μB_per_formula_unit": 1.0, "magnetisation_T": 0.037, "site_moments_μB": {"Mo": 1.27, "Br": -0.39, "Cl5": -0.22}, "list_of_orders": [{"order": "parallel spins", "energy_meV_per_magnetic_atom": 0}, {"order": "spins opposed in none of the Mo–Mo pairs at 6.14 Å, half at 6.64 Å and none at 8.07 Å", "energy_meV_per_magnetic_atom": 0.5}, {"order": "spins opposed in all of the Mo–Mo pairs at 6.14 Å, none at 6.64 Å and all at 8.07 Å", "energy_meV_per_magnetic_atom": 0.8}, {"order": "spins opposed in none of the Mo–Mo pairs at 6.14 Å, all at 6.64 Å and none at 8.07 Å", "energy_meV_per_magnetic_atom": 1.0}]}, "ground_state": {"method": "r²SCAN+U+rVV10", "program": "dft", "energy_above_hull_meV_per_atom": 141}, "notes_on_the_results": {"notes": ["By their coarse meshes of k-points, the list's energies can be several meV off.", "The crystal's relaxation moved far from the starting structure.", "The magnetic order is undecided, since the lowest states are too close to rank with confidence. One of them has opposed spins and no net moment, and the values are for another.", "This is the lowest state found from 14 collinear starts. The list's distances and energies, per Mo, are from rougher runs with fewer k-points, on the structure relaxed from parallel spins. With the full k-points, and relaxed only where that promised a gain, the best other state of short period (spins opposed in all of the pairs at 6.14 Å, none at 6.64 Å and all at 8.07 Å) lies 0.8 meV per Mo higher. An order that turns over less often, as with two layers up and two down, or unevenly, as with one spin in four, lies closer to parallel spins, at +0.5 meV per Mo with the full k-points, but isn't counted as the best other state. In the rougher runs, an opposed order at +1.7 meV per Mo has a gap in r²SCAN+U+rVV10 that is 0.12 eV wider than parallel spins'. The list leaves out further states, from +1.7 up.", "The electrons with a U may settle in several states, and this is the lowest that a search found in this cell.", "The gap in r²SCAN+U+rVV10 may be too narrow, but a U on Mo or W can also open a gap in a crystal that is really a metal."]}}